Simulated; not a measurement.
{"step": "CH3CH(CH3)CH3* → CH3C(CH3)CH3* + H*", "face": "RuAl(110)", "about": "Part of a network of reactions for the thermal atomic layer deposition of RuAl on itself. The slab was cut from the crystal at rev-vdW-DF2's lattice (a = 2.993 Å), and is 6.3 Å thick, with its lowest 50% of atoms held and Al and Ru outermost. In rev-vdW-DF2 its surface energy is 42% above that of the lowest face that was tried, (100), at chemical potentials midway between those of the film's equilibria with its two neighbouring solids. In rev-vdW-DF2's tests of this slab with Cl, CO and an adatom, a finer k-mesh than the energies' moved an energy of adsorption by up to 0.007 eV (0.4%), a wider cell (where the site was the same) by 0.01 eV (0.6%), and more held layers by 0.05 eV (2.7%), where the percentages are of those energies' mean size. The clean slab has no moment in rev-vdW-DF2, but r²SCAN+rVV10 has a magnetic state that is 1 meV an atom lower, which isn't used.", "method": "Plane-wave PAW DFT in our DFT code. rev-vdW-DF2 made the structures and vibrations, from starts that learned potentials proposed, and r²SCAN+rVV10, optB88-vdW and RPBE are single points on those structures. optB88-vdW is close kin to rev-vdW-DF2, so their agreement shows little, and RPBE has no dispersion, so it binds large fragments too weakly. A star marks what is adsorbed. Each fragment is alone in its cell on a clean face, where a film that grows is crowded and rough. Energies are electronic, with no zero-point energy unless they say so. The slab is Al32Ru32, with its lowest 32 atoms held, in a cell of 1.01 nm² by 25 Å, with a dipole correction. Its k-mesh is 2×2 shifted for structures and 3×3 for energies, which are extrapolated from a Gaussian smearing of 0.2 eV. Each energy had a search for lower electronic states. rev-vdW-DF2's also tested for a magnet, and the other methods have spin only where it found one. Wavenumbers are with the slab held still, so by the reduced mass the stretch of a bond to one of its atoms is too low, by up to about half where that atom is much the lighter. Reactants and products are each at their lowest found, and apart, from runs that aren't among those timed here. Free molecules and solids were relaxed in rev-vdW-DF2 too, in cells and meshes of their own, and each method has one cutoff for them and the slab. Atoms count as bonded within 1.22 times the sum of their covalent radii plus 0.1 Å, and hollows of different stacking aren't told apart.", "search": "The learned potential PET-MAD began 18 scans and 40 guesses with the bonds half made, and refined the lowest, which it also tried at 24 other places. Another learned potential climbed from 32 copies of the lowest tops. DFT tried 4 of the lowest paths, and a lower one may exist. Moves between sites and conformers are taken to be faster than the step. One calculator jumped between all these structures, which is the likely cause of any warning on its trajectory's energy.", "known_errors": ["Against 15 barriers of small molecules on Ru, Rh, Ir and NiAl, derived from measurements (three are those of functionals that match molecular beams, one of them RPBE), the mean absolute error was 0.41 eV (46% of the mean size) in rev-vdW-DF2, 0.50 (55%) in r²SCAN+rVV10, 0.35 (39%) in optB88-vdW and 0.16 (18%) in RPBE. On average rev-vdW-DF2 put the 7 from the gas 0.56 eV (77%) too low, the 5 splittings on the surface 0.29 eV (31%) too low and the 3 recombinations 0.28 eV (22%) too high. In rev-vdW-DF2, 29 differences between them of over 0.2 eV (0.87 on average) were 58% off, and 86% had the right sign. So rev-vdW-DF2 missed our pass mark (0.2 eV and 25%, with differences under 50% off and 85% right in sign). RPBE met it. Trends between faces are barely tested. No measured case had a halogen, a precursor or a large ligand, or was on Mo or a silicide.", "A random 162 steps were searched again on PET-MAD alone, about three times as hard and from another seed. In rev-vdW-DF2 its top was over 0.1 eV lower (about 14% of a typical barrier) in 24, and that much higher in 11. Only 10 of the lower ones were converged saddles that lead to the products, and those were at most 0.5 eV lower.", "As a test of the program alone, VASP made r²SCAN+rVV10 single points on the same structures for 1099 steps of smaller fragments without spin. Its barriers differed from our DFT code's by a mean 0.004 eV (0.6% of their mean size), and by at most 0.03."], "outcome": "The top is a saddle that was converged on DFT's forces, with a negative curvature along its mode. DFT relaxations from its two sides gave the structures before and after it. Those could stop at 0.05 eV/Å, so either may be a shelf and no true minimum.", "top_above_the_reactants_eV": {"rev-vdW-DF2": 0.87, "r²SCAN+rVV10": 0.86, "optB88-vdW": 0.98, "RPBE": 1.21, "range": "0.35 eV, 36% of their mean size (0.12 eV without RPBE)"}, "top_above_the_free_molecule_eV": {"rev-vdW-DF2": 0.29, "r²SCAN+rVV10": 0.21, "optB88-vdW": 0.33, "RPBE": 1.36, "range": "1.15 eV, 210% of their mean size (0.12 eV without RPBE)", "signs": "agree"}, "reaction_energy_eV": {"rev-vdW-DF2": 0.21, "r²SCAN+rVV10": 0.0, "optB88-vdW": 0.41, "RPBE": 0.7, "range": "0.70 eV, 212% of their mean size (0.41 eV without RPBE)", "signs": "too near zero to tell"}, "rates": {"about": "By transition-state theory, at kT/h over the highest in free energy of the top and the two sides, with no tunnelling, diffusion or count of equivalent paths. Where two fragments meet, a constant is per site, and is to be multiplied by both coverages. The adsorbate's atoms vibrate harmonically on a rigid slab, with imaginary modes and those under 50 cm⁻¹ raised to that, which understates the entropy of what is loosely bound.", "°C": [200, 300, 400], "forward": {"rev-vdW-DF2_zero_point_change_to_the_top_eV": -0.15, "rev-vdW-DF2_prefactor_over_the_top_at_300_°C_per_s": "1.7e+12", "log10_rate_constant_per_s": {"rev-vdW-DF2": [4.4, 5.8, 6.8], "r²SCAN+rVV10": [4.6, 6.0, 7.0], "optB88-vdW": [3.3, 4.9, 6.0], "RPBE": [0.9, 2.9, 4.3], "range": [3.7, 3.1, 2.7], "range_without_RPBE": [1.3, 1.1, 1.0]}}, "backward": {"rev-vdW-DF2_zero_point_change_to_the_top_eV": 0.05, "rev-vdW-DF2_prefactor_over_the_top_at_300_°C_per_s": "5.6e+13", "log10_rate_constant_per_s": {"rev-vdW-DF2": [6.0, 7.4, 8.4], "r²SCAN+rVV10": [4.0, 5.8, 7.0], "optB88-vdW": [7.0, 8.2, 9.1], "RPBE": [7.7, 8.8, 9.6], "range": [3.7, 3.0, 2.6], "range_without_RPBE": [3.0, 2.4, 2.1]}}, "from_the_gas": {"about": "Of an ideal gas that is trapped at every collision, and then either leaves or takes this step, on 15 sites a nm².", "collisions_per_site_and_s_at_10_Pa": [11000.0, 9600.0, 8900.0], "log10_chance_per_collision": {"rev-vdW-DF2": [-5.2, -4.8, -4.4], "r²SCAN+rVV10": [-4.3, -4.0, -3.8], "optB88-vdW": [-5.6, -5.1, -4.7], "RPBE": [-16.6, -14.2, -12.4], "range": [12.3, 10.2, 8.6], "range_without_RPBE": [1.3, 1.1, 0.9]}}}, "in_rev-vdW-DF2": {"apart": {"CH3CH(CH3)CH3*": "no bond to the slab", "CH3C(CH3)CH3*": "C to 1 Ru (×2); H to 1 Ru", "H*": "H to 2 Ru"}, "along_the_path": {"before": {"eV_against_the_top_on_the_structures_mesh": -0.88, "parting_C5–H6_Å": 1.15, "bonded": "no bond to the slab"}, "top": {"eV_against_the_top_on_the_structures_mesh": 0.0, "parting_C5–H6_Å": 1.59, "bonded": "C to 1 Ru; H to 1 Ru"}, "after": {"eV_against_the_top_on_the_structures_mesh": -0.66, "parting_C5–H6_Å": 2.6, "bonded": "C to 1 Ru; H to 1 Al and 2 Ru; H to 1 Ru"}}, "at_the_top": {"bonds_to_the_slab_Å": {"C5–Ru(s)": [2.44], "H6–Ru(s)": [1.64]}, "own_bonds_Å": {"C1–C5": 1.53, "C5–C7": 1.53, "C5–C11": 1.53}, "bader_charge_e": -0.19, "bader_charges_e": {"C1": 0.02, "C5": -0.08, "C7": 0.02, "C11": 0.02}, "work_function_eV": {"clean": 4.91, "with_it": 4.41}, "d_band_centre_of_the_bonded_atoms_when_clean_eV": -0.83, "largest_move_of_a_slab_atom_Å": 0.16, "wavenumbers_cm-1": "877i 35 47 70 131 191 254 263 307 341 380 388 462 501 780 898 909 922 977 1002 1083 1166 1170 1311 1346 1367 1383 1410 1416 1430 1435 1441 1946 2703 2860 2893 2901 2954 2965 2977 2995 2997", "structure_Å": "C1 0.00 0.00 3.31; H2 -0.16 -0.22 4.38; H3 0.85 0.70 3.24; H4 -0.89 0.52 2.93; C5 0.26 -1.31 2.56; H6 1.09 -0.55 1.45; C7 -0.95 -2.23 2.77; H8 -0.92 -3.16 2.16; H9 -0.96 -2.58 3.83; H10 -1.91 -1.72 2.59; C11 1.50 -1.99 3.13; H12 1.69 -2.97 2.67; H13 1.35 -2.17 4.22; H14 2.41 -1.39 3.02; Ru(s) 0.25 -1.05 0.13"}}, "notes": ["In RPBE the reactant lies above the free molecule at this structure, so that method's rates here mean little.", "No barrier was sought between the gas and its adsorbed state."], "run_times": ["a search for a fragment's poses with the learned potential PET-MAD (78 atoms): 324 s on 16 vCPUs (Intel Xeon).", "a search for a step's saddles with the learned potential PET-MAD (78 atoms): 1,188 s on 16 vCPUs (Intel Xeon).", "rev-vdW-DF2 search for a saddle and its ends in our DFT code, with the learned potential PET-MAD choosing the steps, 2 runs (78 atoms): 415 to 596 s each on 16 vCPUs (AMD EPYC, Intel Xeon).", "rev-vdW-DF2 relaxation of a slab in our DFT code (64 atoms): 22 s on 16 vCPUs (AMD EPYC).", "rev-vdW-DF2 single point on a slab in our DFT code, with a search for lower electronic states, 3 runs (64 to 78 atoms): 15 to 615 s each on 16 vCPUs (AMD EPYC, Intel Xeon).", "r²SCAN+rVV10 single point on a slab in our DFT code, with a search for lower electronic states, 2 runs (64 to 78 atoms): 186 to 202 s each on 16 vCPUs (Intel Xeon).", "optB88-vdW single point on a slab in our DFT code, with a search for lower electronic states, 2 runs (64 to 78 atoms): 29 to 96 s each on 16 vCPUs (AMD EPYC, Intel Xeon).", "RPBE single point on a slab in our DFT code, with a search for lower electronic states, 2 runs (64 to 78 atoms): 21 to 24 s each on 16 vCPUs (AMD EPYC).", "searches for saddles and their ends with a learned potential, and not DFT (78 atoms): 20 s on one shared H100.", "rev-vdW-DF2 force constants of an adsorbate by finite differences in our DFT code, 3 runs (78 atoms): 295 to 429 s each on 16 vCPUs (AMD EPYC, Intel Xeon)."]}